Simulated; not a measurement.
{"material": "amorphous Co₆₀Ti₁₉B₁₄Si₇", "nominal_atomic_percent": {"B": 14.0, "Co": 60.0, "Si": 7.0, "Ti": 19.0}, "how_its_cells_were_made": "The learned potential PET-OMat-S 1.0 cooled 4 melts of about 100 atoms (starting temperature 2700 to 2900 K) at 74 to 80 K/ps, with its pressure corrected to DFT's, to 45% of their starting temperature, and then to 300 K in a few ps. VASP, in r²SCAN at one k-point, with collinear spin from a ferromagnetic start, then relaxed each glass's atoms and volume at 0 K. So fast a quench leaves more disorder than a real glass has, and the composition may really crystallise or unmix.", "cell": "Number 1 of 4. One cell's values scatter about the glass's.", "atoms_in_the_cell": {"B": 14, "Co": 60, "Si": 7, "Ti": 19}, "structure": {"method": "A learned potential's quench, relaxed in r²SCAN by VASP.", "cubic_cell_side_angstrom": 10.314, "positions_angstrom": {"B": [[1.88, 8.12, 1.04], [9.15, 8.62, 8.51], [4.29, 6.88, 6.74], [3.79, 0.2, 10.12], [5.31, 2.43, 7.45], [1.19, 4.54, 7.95], [0.64, 0.27, 9.45], [2.3, 0.61, 3.14], [3.58, 6.28, 3.9], [5.42, 8.09, 10.17], [1.35, 3.18, 0.11], [7.48, 2.09, 3.02], [4.36, 1.84, 0.05], [3.02, 6.33, 5.59]], "Co": [[4.86, 4.92, 3.05], [8.08, 2.91, 5.01], [2.09, 3.52, 6.44], [5.04, 6.86, 8.58], [5.74, 2.89, 9.39], [8.7, 1.56, 6.86], [0.01, 3.27, 5.63], [5.83, 8.27, 6.75], [4.2, 1.1, 8.39], [5.05, 4.54, 7.35], [2.88, 5.66, 7.52], [0.45, 8.56, 9.73], [3.73, 8.41, 5.19], [3.89, 0.34, 4.41], [5.74, 2.8, 4.19], [1.6, 9.71, 4.94], [3.83, 8.86, 0.83], [4.03, 2.24, 5.95], [8.24, 8.78, 3.2], [10.06, 4.27, 9.64], [8.85, 0.13, 9.28], [8.02, 0.56, 1.69], [7.13, 8.46, 8.85], [1.59, 10.1, 1.02], [6.16, 8.98, 4.52], [5.34, 6.62, 5.0], [4.71, 9.16, 8.65], [7.49, 4.52, 9.28], [1.64, 2.16, 2.03], [2.13, 4.99, 9.88], [3.73, 0.87, 1.73], [2.44, 6.39, 2.04], [4.04, 4.5, 5.27], [3.64, 2.61, 3.44], [0.15, 9.84, 7.41], [2.27, 1.56, 9.94], [10.21, 1.74, 0.47], [8.83, 5.3, 5.06], [0.79, 5.72, 5.95], [6.38, 8.63, 1.54], [0.68, 6.39, 8.41], [6.17, 4.61, 1.01], [4.65, 6.51, 1.0], [0.43, 8.15, 2.39], [9.13, 7.31, 6.99], [6.32, 1.16, 5.6], [1.74, 7.22, 4.28], [1.74, 1.9, 4.55], [8.64, 5.38, 1.07], [0.46, 6.51, 0.55], [2.64, 8.97, 2.89], [4.61, 7.8, 2.97], [7.46, 4.14, 2.98], [2.42, 9.65, 8.87], [0.69, 4.38, 1.59], [6.99, 3.33, 7.0], [5.81, 2.4, 1.7], [8.18, 0.6, 4.28], [6.84, 6.61, 0.04], [6.56, 0.68, 7.93]], "Si": [[6.54, 4.78, 5.06], [4.68, 10.17, 6.52], [8.87, 6.5, 9.25], [4.67, 4.98, 9.57], [7.62, 7.28, 5.17], [8.02, 2.27, 8.84], [10.18, 0.82, 5.4]], "Ti": [[6.9, 6.1, 7.4], [2.22, 0.8, 6.83], [3.16, 3.21, 8.52], [2.88, 7.26, 9.51], [5.86, 0.34, 2.97], [10.0, 8.32, 4.92], [8.69, 8.49, 0.77], [6.92, 6.56, 2.72], [7.99, 9.58, 6.56], [10.26, 0.16, 2.77], [8.14, 2.95, 0.92], [0.34, 2.27, 8.28], [3.49, 3.68, 1.17], [9.8, 2.95, 3.23], [9.19, 4.53, 7.37], [9.86, 6.02, 3.09], [1.82, 8.0, 6.93], [6.17, 0.29, 10.29], [2.01, 4.49, 3.85]]}}, "density": {"method": "The volume that VASP's r²SCAN gave after the learned potential's quench.", "known_error": "Against 31 measured amorphous metals it was 3% high on average, and its root-mean-square error in a change was 9%.", "g_per_cm3": 7.26}}